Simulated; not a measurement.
{"formula": "AgIn3P2Te2", "space_group": "P-4m2", "property": "Seebeck coefficient against doping and temperature", "of": {"carriers": "electrons"}, "method": {"name": "Boltzmann equation at a constant relaxation time, on r²SCAN's bands with spin–orbit coupling and without rVV10", "program": "The DFT code and BoltzTraP2 26.3.1", "known_error": "In our tests on 18 doped crystals with gaps under 1 eV in r²SCAN, it missed 76 measured coefficients by 24 μV/K in the median, and nine in ten by under 100. Our checks add no k-points between the lines that a note describes, so a value can occasionally be off by several times what they show, above all where many bands cross near an edge, as in a supercell."}, "notes": ["The undoped values hang on the gap, and the coefficient above all on the assumption that electrons and holes have the same relaxation time. At 300 K they hold only for a perfect crystal, since a real one's defects can outnumber so few carriers.", "Each mass is that of one parabolic band with as many electrons and the same conductivity or Seebeck coefficient. Those are of the electrons alone, and count the undoped crystal's own among them.", "The values without an axis are for grains of all orientations side by side.", "While one sign of carrier conducts, the coefficient depends on how the relaxation time changes with energy, and not on its length. The second set of values has scattering in proportion to the density of states, which in doped crystals missed measurements by more, nearly always falling short, and sometimes had the wrong sign.", "Doping only moves the Fermi level in the static crystal's bands, which is crude at 10²¹ per cm³. Phonon drag and polarons are left out, and whether the crystal can be so doped or so heated isn't calculated.", "The remaining notes are on the crystal's structure and ground state.", "The ground state's two gaps alone don't show whether spin–orbit coupling has inverted the bands.", "r²SCAN+rVV10 puts Cu's and Ag's filled d levels too high, so such a compound's gap is typically 0.6 to 1.1 eV too narrow, and can close.", "With spin–orbit coupling a gap in r²SCAN+rVV10 is usually too narrow, unless the bands are inverted, so it needn't be nearer the real one than the gap without."], "caution": "Some of these results are doubtful; see the notes after them.", "values": {"net_doping_per_cm3": [1e+18, 1e+19, 1e+20, 1e+21], "seebeck_coefficient_microvolt_per_K": {"300 K": [-145, -50, null, null], "600 K": [-188, -100, null, null], "900 K": [-124, -140, -111, null]}, "seebeck_coefficient_with_scattering_by_density_of_states_microvolt_per_K": {"300 K": [-87, -10, null, null], "600 K": [-140, -30, null, null], "900 K": [-109, -55, 31, null]}, "seebeck_coefficient_by_axis_microvolt_per_K": {"a": {"300 K": [-143, -48, null, null], "600 K": [-176, -98, null, null], "900 K": [-96, -134, -115, null]}, "c": {"300 K": [-150, -53, null, null], "600 K": [-216, -105, null, null], "900 K": [-196, -154, -102, null]}}, "conductivity_over_relaxation_time_1e18_per_ohm_m_s": {"300 K": [0.4, 2.6, null, null], "600 K": [0.45, 2.4, null, null], "900 K": [1.2, 2.4, 12, null]}, "conductivity_over_relaxation_time_by_axis_1e18_per_ohm_m_s": {"a": {"300 K": [0.43, 2.7, null, null], "600 K": [0.48, 2.5, null, null], "900 K": [1.3, 2.5, 12, null]}, "c": {"300 K": [0.33, 2.4, null, null], "600 K": [0.38, 2.2, null, null], "900 K": [0.97, 2.2, 11, null]}}, "undoped_seebeck_coefficient_microvolt_per_K": {"300 K": -311, "600 K": -163, "900 K": -111}, "undoped_seebeck_coefficient_with_scattering_by_density_of_states_microvolt_per_K": {"300 K": -408, "600 K": -185, "900 K": -117}, "undoped_seebeck_coefficient_by_axis_microvolt_per_K": {"a": {"300 K": -281, "600 K": -134, "900 K": -79}, "c": {"300 K": -404, "600 K": -242, "900 K": -200}}, "undoped_conductivity_over_relaxation_time_1e18_per_ohm_m_s": {"300 K": 0.0072, "600 K": 0.27, "900 K": 1.1}, "undoped_conductivity_over_relaxation_time_by_axis_1e18_per_ohm_m_s": {"a": {"300 K": 0.0081, "600 K": 0.3, "900 K": 1.2}, "c": {"300 K": 0.0053, "600 K": 0.21, "900 K": 0.87}}, "undoped_carriers_of_each_sign_per_cm3": {"300 K": 1.4e+16, "600 K": 7.1e+17, "900 K": 3.8e+18}, "fermi_level_above_the_conduction_band_bottom_eV": {"300 K": [0.05, 0.22, null, null], "600 K": [0.02, 0.2, null, null], "900 K": [0.06, 0.17, 0.49, null]}, "conductivity_mass_in_electron_masses": {"300 K": [0.071, 0.11, null, null], "600 K": [0.087, 0.12, null, null], "900 K": [0.11, 0.13, 0.23, null]}, "seebeck_mass_in_electron_masses": {"300 K": [0.058, 0.078, null, null], "600 K": [0.067, 0.084, null, null], "900 K": [0.087, 0.1, 0.29, null]}, "highest_power_factor_over_relaxation_time_1e10_W_per_m_K2_s": {"300 K": 1.0, "600 K": 5.7, "900 K": 15}, "doping_at_that_power_factor_per_cm3": {"300 K": 7e+19, "600 K": 8e+19, "900 K": 1e+20}, "seebeck_coefficient_at_that_power_factor_microvolt_per_K": {"300 K": -33, "600 K": -73, "900 K": -111}, "with_a_coefficient_of_at_least_100_microvolt_per_K": {"highest_power_factor_over_relaxation_time_1e10_W_per_m_K2_s": {"300 K": 0.84, "600 K": 2.4}, "doping_at_that_power_factor_per_cm3": {"300 K": 1e+18, "600 K": 9e+18}, "seebeck_coefficient_at_that_power_factor_microvolt_per_K": {"300 K": -131, "600 K": -104}}, "gap_of_these_bands_eV": 0.23}, "structure": {"cell": {"a": 4.301, "c": 12.629}, "sites": [["Ag", "1a", 0, 0, 0], ["In", "1d", 0, 0, 0.5], ["In", "2f", 0.5, 0.5, 0.2755], ["P", "2g", 0, 0.5, 0.3877], ["Te", "2g", 0, 0.5, 0.8642]], "relaxed_in": "r²SCAN+rVV10", "starting_structure": "a calculated one, made by putting other elements into a structure from the Materials Project or the Crystallography Open Database and relaxing it with the learned potential PET-OMat"}, "ground_state": {"method": "r²SCAN+rVV10", "program": "dft", "energy_above_hull_meV_per_atom": 25, "magnetic_order": "none"}, "notes_on_the_results": {"notes": ["The undoped crystal's own electrons and holes change the coefficient by 10 μV/K or more up to 10¹⁸ per cm³ at 600 K and up to 10¹⁹ at 900 K, and the second set's often at heavier doping and lower temperature too. Those values hang on the gap, and on giving electrons and holes the same relaxation time. r²SCAN usually makes a gap too narrow. HSE06 gives these bands a gap of 0.60 eV.", "The bands have a gap of 0.23 eV, against a gap of 0.35 eV without spin–orbit coupling.", "The sums count the calculated bands' states within 1.2 eV of the band edges, with BoltzTraP2's limit on the Fermi function's argument (fd._FD_XMAX) set to 60. For the second set, our script finds the mean squared velocity at each energy in bins of 0.005 meV, on up to eight randomly shifted k-meshes.", "BoltzTraP2 interpolated the bands from 693 k-points that symmetry leaves distinct, and misses further points near the edges by about 1 meV. The crystal's lattice planes lie up to 12.6 Å apart, so each k-point near a band edge was put on a line of 16 across the zone, at right angles to those planes. As a check, the sums were repeated with lines of half as many, and with a Fourier series that is smoother from one line to the next, and on a coarser mesh of the interpolated bands, each time with other random shifts. That changes the given tables of Seebeck coefficients and conductivities by 1% or less, with a coefficient's size taken as at least 86 μV/K and at most 500.", "A null Seebeck coefficient at one doping is where the Fermi level would lie over 0.5 eV beyond the gap, which wasn't calculated.", "The highest power factor is sought among the dopings of 10¹⁷ to 10²¹ per cm³ that give the coefficient the carriers' own sign, and leave the Fermi level within 0.5 eV of the gap. At 300, 600 and 900 K it is still rising at one of those limits. At 300 and 600 K its coefficient is under 100 μV/K in size, so the carriers' own conduction of heat would leave a poor thermoelectric."]}, "run_times": {"this_property": ["r²SCAN single point, 2 runs (8 atoms): 6 s (36 k-points) and 9 s (144 k-points) on 4 vCPUs (AMD EPYC 9R45).", "r²SCAN single point with band energies, 3 runs (8 atoms, 100 k-points): from 10 s (bands at 3 k-points) to 29 s (bands at 78 k-points) on 4 vCPUs (Intel Xeon 6975P-C), summing to 51 s.", "r²SCAN+SOC single point with band energies, 6 runs (8 atoms, 100 k-points): from 20 s (bands at 26 k-points) to 76 s (bands at 216 k-points) on 16 vCPUs, summing to 4.5 min.", "BoltzTraP2, band interpolation and Boltzmann transport, 4 runs (8 atoms, 12 bands): from 23 s (415 irreducible k-points) to 32 s (693 irreducible k-points) on 4 vCPUs (AMD EPYC), summing to 1.8 min.", "Together these used 83 vCPU-minutes."]}}